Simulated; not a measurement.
{"material": "amorphous SiO₂/largely crystalline HfO₂ with an oxide layer of 75% Ga and 25% Be", "family": "dipole layers between amorphous silica and largely crystalline hafnia", "design": {"dopant": "Be", "codopant": "Ga", "share": 75}, "added_cations_1e14_per_cm2": {"Be": 1.81, "Ga": 5.44}, "method": "Learned potentials made this structure. NEP89 quenched the two films, and PET-MAD relaxed them, and then, with every mass set to 25 u, melted the middle of the stack at 5000 K, held it at 3200 K for 4.5 ps, cooled it to 1400 K in 9 ps and then to 100 K, and relaxed it. r²SCAN at 500 eV (PAW, Γ point, dipole correction) then relaxed it for up to 12 steps, towards 0.12 eV/Å. Atoms tagged 0 stayed where the potentials put them, and those tagged 2 moved as one body. The undoped stacks' and crystalline oxides' values were calculated beforehand in the DFT code, with the same PAW files. A threshold shift is the vacuum step of a blank, which is the same stack with a layer of HfO₂, less this stack's.", "check_against_measurements": "This method missed its check: for six elements, differences between mean shifts were 0.32 V off, where 0.25 was allowed and predicting no change gives 0.44. That supports a large change's direction, and not its size. The other quantities are unchecked. No measured shift was compared for Be. No measured shift was compared for Ga.", "limits": "There is no silicon channel, gate metal or fixed charge, and the layer was put at the interface by hand. The potentials have no explicit long-range electrostatics. PET-MAD's energies favour large dipoles more than r²SCAN's do, so it probably exaggerates differences between layers. The slab's free faces can set its gap. The melt's height is fixed by an assumed volume for each oxide, which the added thickness mostly repeats.", "note": "This is one small glass. Its step scatters from glass to glass by 0.6 to 1.2 V, depending on the layer, so only the mean of many is a prediction. A state's shares are as the DFT code divides it among the atoms, and another division would give other shares.", "zero_of_the_shifts": "The blank only adds HfO₂ to HfO₂, which should shift nothing, yet its vacuum step lies 0.26 ± 0.05 V from that of the stack with no layer, for an unknown cause. So the zero of these shifts is unsure by about that much, and those from the blank were mostly more negative than the measured ones.", "threshold_shift_of_all_cells_V": {"mean": 0.163, "standard_error": 0.08, "cells": 128, "mean_from_the_stack_with_no_layer": 0.428}, "r2SCAN": {"vacuum_step_hafnia_less_silica_eV": -1.14, "slab_gap_eV": 3.948, "highest_filled_state_shares": {"Si": 0.0, "O": 0.96, "Hf": 0.04, "Ga": 0.0, "Be": 0.0}, "lowest_empty_state_shares": {"Si": 0.03, "O": 0.56, "Hf": 0.13, "Ga": 0.26, "Be": 0.02}, "threshold_shift_V": -0.712, "largest_force_left_eV_per_angstrom": 0.092, "dopants": {"Be": {"effective_coordination_number": 2.96, "oxygen_bond_angstrom": 1.547, "share_of_its_oxygens_on_Si": 0.6, "share_of_its_oxygens_on_Hf": 0.0}, "Ga": {"effective_coordination_number": 4.03, "oxygen_bond_angstrom": 1.867, "share_of_its_oxygens_on_Si": 0.22, "share_of_its_oxygens_on_Hf": 0.67}}, "Si_O_Si_bridges": 42, "oxygens_on_one_Si": 11, "O_O_bonds": 0}, "structure_from_the_learned_potentials": {"cell_angstrom": [10.5, 10.5, 28.0], "elements": "Si Si Si O O O O O Si O O O O O O O O O Si O Si O O O Si O O O O O Si O Si O O Si Si O Si Si Si O O O Si O O O Si O O Si O Si Si O O O O O O O O Si O O O Si Si O Si Si Hf O O Hf Hf O Hf O O O O O O Hf O Hf O Hf Hf O O Hf Hf O O O O Hf O O Hf O O O O Hf Hf Hf O Hf O O O O O Hf O O O O O Hf O Hf Hf O Hf O O O Hf O Hf O O O O O Hf O O O O Ga Ga O O O Ga O Ga Ga O Be Ga O O Be O O O", "tags": "1010001100100101101101001010101101011000111101100110110100011001010110001221222122211212222212121222111211211122111121211121212211112222212111211111111111111111111", "positions_angstrom": [[4.039, 8.302, 12.288], [5.356, 6.507, 5.718], [5.518, 1.613, 9.061], [4.18, 5.397, 5.557], [1.628, 4.806, 5.485], [1.114, 8.47, 7.652], [4.642, 2.387, 10.181], [3.034, 3.8, 11.722], [8.049, 5.33, 5.93], [6.78, 2.412, 8.382], [8.853, 1.002, 16.228], [6.089, 2.103, 5.866], [2.906, 4.525, 7.781], [2.763, 1.295, 11.826], [0.042, 10.028, 5.853], [7.067, 5.926, 10.812], [5.055, 7.07, 11.935], [6.75, 5.894, 5.124], [3.116, 5.56, 9.038], [4.62, 9.726, 11.794], [1.043, 8.726, 6.06], [5.585, 7.834, 9.611], [2.514, 9.02, 5.5], [9.442, 9.755, 8.186], [0.599, 1.9, 9.295], [4.476, 9.098, 7.404], [2.602, 7.975, 11.692], [7.927, 3.803, 6.438], [1.384, 9.914, 12.777], [8.487, 1.21, 6.635], [8.274, 4.824, 10.876], [2.121, 2.329, 9.538], [0.017, 8.71, 8.81], [9.449, 5.313, 11.87], [3.513, 2.834, 5.844], [2.188, 0.766, 13.218], [7.168, 2.579, 12.761], [0.571, 7.324, 5.399], [4.574, 1.642, 6.217], [4.758, 7.742, 8.238], [3.158, 2.502, 10.828], [10.024, 1.917, 10.37], [6.085, 0.281, 9.83], [3.396, 0.532, 14.28], [0.358, 5.767, 5.838], [7.597, 3.475, 11.454], [0.722, 9.201, 10.215], [5.62, 6.753, 7.3], [9.351, 6.058, 8.364], [1.929, 5.516, 10.097], [8.922, 4.852, 9.381], [4.083, 9.208, 5.823], [4.592, 5.384, 9.834], [10.472, 6.097, 12.833], [9.804, 0.37, 7.057], [9.687, 7.383, 9.2], [4.896, 7.964, 5.099], [0.142, 5.61, 7.459], [4.504, 1.344, 7.822], [1.097, 1.705, 14.086], [1.488, 5.439, 12.861], [0.369, 1.413, 7.762], [4.37, 0.25, 5.399], [5.599, 6.459, 10.509], [9.456, 5.36, 5.103], [0.097, 7.636, 12.311], [3.315, 7.041, 8.404], [1.138, 8.709, 11.715], [6.095, 10.387, 11.406], [8.207, 6.273, 7.25], [3.06, 4.377, 6.158], [7.349, 2.369, 6.846], [7.79, 8.065, 18.841], [9.834, 5.235, 22.845], [6.337, 8.042, 22.9], [8.275, 6.168, 15.315], [1.088, 9.193, 22.469], [9.836, 10.485, 22.846], [8.085, 3.943, 22.474], [2.092, 8.014, 15.806], [1.086, 7.723, 21.079], [1.084, 5.199, 20.887], [2.835, 5.236, 22.841], [8.323, 8.055, 14.476], [4.34, 8.278, 13.92], [2.836, 1.36, 21.371], [6.616, 6.294, 14.015], [8.088, 9.192, 22.474], [6.333, 2.793, 22.901], [6.335, 1.356, 21.376], [1.085, 3.943, 22.469], [8.083, 2.472, 21.087], [9.261, 5.062, 16.835], [2.837, 6.609, 21.371], [8.537, 9.406, 16.003], [4.594, 10.449, 20.888], [3.742, 5.423, 14.464], [2.837, 8.046, 22.896], [4.591, 5.2, 20.889], [4.586, 3.943, 22.471], [5.277, 4.302, 18.24], [10.294, 8.712, 16.946], [7.978, 1.334, 18.094], [8.086, 7.722, 21.085], [7.826, 9.789, 17.912], [1.444, 0.565, 16.489], [8.085, 5.196, 20.891], [0.983, 7.651, 18.304], [7.465, 4.793, 17.882], [1.171, 0.96, 18.466], [4.588, 7.724, 21.083], [9.834, 1.357, 21.374], [1.053, 2.827, 17.505], [5.614, 8.352, 18.833], [9.95, 5.926, 14.33], [7.093, 9.227, 11.961], [8.085, 10.447, 20.891], [3.968, 9.523, 18.998], [6.335, 5.233, 22.848], [9.809, 1.083, 19.129], [6.716, 6.263, 19.145], [1.526, 4.089, 15.291], [1.084, 10.448, 20.887], [6.56, 8.308, 13.628], [9.839, 8.045, 22.897], [4.722, 6.386, 18.496], [4.59, 9.193, 22.472], [1.084, 2.472, 21.08], [4.792, 2.368, 18.173], [6.203, 1.761, 16.784], [3.068, 7.35, 19.162], [8.202, 3.215, 18.515], [6.337, 6.607, 21.375], [4.586, 2.474, 21.082], [9.835, 6.608, 21.373], [6.336, 10.483, 22.85], [2.837, 10.486, 22.84], [6.796, 4.793, 15.994], [2.834, 2.795, 22.895], [9.699, 7.296, 19.218], [4.957, 0.628, 15.614], [3.118, 1.324, 19.157], [9.836, 2.795, 22.898], [4.67, 6.817, 16.659], [6.389, 1.219, 12.276], [0.558, 4.533, 16.889], [3.573, 7.154, 15.265], [6.028, 3.318, 13.666], [8.516, 2.195, 13.575], [1.95, 9.496, 18.559], [1.969, 2.326, 15.842], [1.429, 5.896, 17.65], [5.55, 4.829, 14.535], [9.724, 1.274, 14.501], [7.872, 7.376, 16.944], [2.146, 4.972, 11.487], [1.021, 9.451, 15.686], [6.201, 1.354, 19.242], [6.505, 9.814, 15.038], [2.259, 4.85, 14.161], [3.768, 2.289, 16.353], [10.046, 9.958, 14.64], [4.379, 10.224, 17.217]]}, "structure_after_r2SCAN": {"cell_angstrom": [10.5, 10.5, 28.0], "elements": "Si Si Si O O O O O Si O O O O O O O O O Si O Si O O O Si O O O O O Si O Si O O Si Si O Si Si Si O O O Si O O O Si O O Si O Si Si O O O O O O O O Si O O O Si Si O Si Si Hf O O Hf Hf O Hf O O O O O O Hf O Hf O Hf Hf O O Hf Hf O O O O Hf O O Hf O O O O Hf Hf Hf O Hf O O O O O Hf O O O O O Hf O Hf Hf O Hf O O O Hf O Hf O O O O O Hf O O O O Ga Ga O O O Ga O Ga Ga O Be Ga O O Be O O O", "tags": "1010001100100101101101001010101101011000111101100110110100011001010110001221222122211212222212121222111211211122111121211121212211112222212111211111111111111111111", "positions_angstrom": [[4.02, 8.333, 12.226], [5.356, 6.507, 5.718], [5.531, 1.59, 9.049], [4.18, 5.397, 5.557], [1.628, 4.806, 5.485], [1.114, 8.47, 7.652], [4.654, 2.31, 10.204], [3.016, 3.747, 11.696], [8.049, 5.33, 5.93], [6.78, 2.412, 8.382], [8.663, 0.96, 16.128], [6.089, 2.103, 5.866], [2.906, 4.525, 7.781], [2.634, 1.227, 11.688], [0.042, 10.028, 5.853], [7.056, 5.915, 10.787], [5.022, 7.076, 11.885], [6.75, 5.894, 5.124], [3.113, 5.557, 9.029], [4.676, 9.721, 11.728], [1.043, 8.726, 6.06], [5.596, 7.828, 9.596], [2.514, 9.02, 5.5], [9.442, 9.755, 8.186], [0.611, 1.986, 9.255], [4.476, 9.098, 7.404], [2.581, 8.025, 11.647], [7.927, 3.803, 6.438], [1.217, 9.907, 12.721], [8.487, 1.21, 6.635], [8.248, 4.79, 10.827], [2.148, 2.369, 9.457], [0.017, 8.71, 8.81], [9.395, 5.27, 11.844], [3.513, 2.834, 5.844], [2.047, 0.747, 13.097], [7.121, 2.568, 12.668], [0.571, 7.324, 5.399], [4.574, 1.642, 6.217], [4.758, 7.742, 8.238], [3.144, 2.462, 10.781], [10.043, 2.098, 10.327], [6.133, 0.242, 9.75], [3.283, 0.495, 14.104], [0.358, 5.767, 5.838], [7.543, 3.44, 11.349], [0.702, 9.206, 10.199], [5.62, 6.753, 7.3], [9.351, 6.058, 8.364], [1.924, 5.502, 10.079], [8.908, 4.842, 9.345], [4.083, 9.208, 5.823], [4.587, 5.368, 9.816], [10.423, 6.048, 12.804], [9.804, 0.37, 7.057], [9.686, 7.382, 9.195], [4.896, 7.964, 5.099], [0.142, 5.61, 7.459], [4.504, 1.344, 7.822], [0.958, 1.683, 13.955], [1.42, 5.374, 12.788], [0.369, 1.413, 7.762], [4.37, 0.25, 5.399], [5.594, 6.447, 10.48], [9.456, 5.36, 5.103], [0.061, 7.574, 12.253], [3.315, 7.041, 8.404], [1.08, 8.678, 11.69], [6.168, 10.332, 11.317], [8.207, 6.273, 7.25], [3.06, 4.377, 6.158], [7.349, 2.369, 6.846], [7.43, 8.005, 18.686], [9.484, 5.172, 22.665], [5.987, 7.979, 22.72], [8.148, 6.074, 15.208], [0.738, 9.13, 22.289], [9.486, 10.422, 22.666], [7.735, 3.879, 22.294], [1.799, 7.915, 14.984], [0.736, 7.66, 20.899], [0.734, 5.135, 20.707], [2.485, 5.172, 22.66], [8.246, 7.953, 14.387], [4.344, 8.286, 13.848], [2.486, 1.296, 21.19], [6.551, 6.207, 13.86], [7.738, 9.129, 22.294], [5.983, 2.729, 22.721], [5.985, 1.293, 21.196], [0.735, 3.88, 22.289], [7.733, 2.408, 20.907], [9.035, 4.918, 16.73], [2.487, 6.546, 21.191], [8.373, 9.345, 15.883], [4.244, 10.385, 20.708], [3.652, 5.383, 14.302], [2.487, 7.982, 22.716], [4.241, 5.136, 20.709], [4.236, 3.88, 22.291], [4.942, 4.251, 18.061], [10.152, 8.615, 16.808], [7.686, 1.266, 17.934], [7.736, 7.659, 20.905], [7.598, 9.719, 17.765], [1.227, 0.45, 16.305], [7.735, 5.132, 20.71], [0.661, 7.564, 18.32], [7.22, 4.762, 17.766], [0.876, 0.869, 18.258], [4.238, 7.66, 20.902], [9.484, 1.294, 21.193], [0.814, 2.745, 17.314], [5.303, 8.308, 18.705], [9.881, 5.858, 14.295], [7.147, 9.147, 11.832], [7.735, 10.383, 20.711], [3.709, 9.529, 18.789], [5.985, 5.17, 22.668], [9.524, 1.042, 18.959], [6.364, 6.204, 18.991], [1.444, 4.041, 15.181], [0.734, 10.385, 20.707], [6.53, 8.228, 13.473], [9.489, 7.981, 22.717], [4.373, 6.286, 18.358], [4.239, 9.13, 22.291], [0.734, 2.409, 20.9], [4.518, 2.317, 17.977], [5.976, 1.694, 16.618], [2.699, 7.162, 19.068], [7.801, 3.14, 18.422], [5.987, 6.543, 21.194], [4.236, 2.41, 20.901], [9.485, 6.544, 21.192], [5.986, 10.42, 22.67], [2.487, 10.422, 22.659], [6.579, 4.757, 15.877], [2.484, 2.732, 22.715], [9.334, 7.177, 19.075], [4.826, 0.525, 15.428], [2.827, 1.236, 18.944], [9.486, 2.731, 22.718], [4.29, 6.845, 16.564], [6.473, 1.14, 12.21], [0.359, 4.483, 16.681], [3.392, 7.132, 15.04], [5.913, 3.266, 13.502], [8.455, 2.321, 13.552], [1.706, 9.394, 18.387], [1.79, 2.242, 15.689], [1.106, 5.951, 17.387], [5.43, 4.778, 14.362], [9.571, 1.248, 14.423], [7.653, 7.281, 16.821], [2.11, 4.911, 11.449], [0.835, 9.32, 15.479], [5.856, 1.231, 19.059], [6.432, 9.75, 14.889], [2.187, 4.796, 14.066], [3.574, 2.186, 16.169], [9.827, 9.935, 14.509], [4.157, 10.111, 16.982]]}, "run_times": ["melt and quench of 2 cells with the learned potential PET-MAD, 64 runs (163 atoms): 2,956 to 6,486 s each on 4 vCPUs (AMD EPYC).", "r²SCAN relaxation, 128 runs (163 atoms): 114 to 1,093 s each on 16 vCPUs (AMD EPYC, Intel Xeon).", "HSE06 single point, 4 runs (163 atoms): 380 to 1,127 s each on 16 vCPUs (AMD EPYC, Intel Xeon)."]}